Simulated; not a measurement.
{"film": "Ru", "face": "Ru(0001)", "precursor": "Ru(EtCp)2", "co_reactants": ["O3"], "abbreviations": {"EtCpH": "1-ethylcyclopentadiene, C7H10", "EtCp": "ethylcyclopentadienyl, C7H9"}, "about": "A calculated cycle of thermal atomic layer deposition (ALD), in growth on one face of the film itself, so it says nothing of nucleation on another material. Its values are calculated, and use a measurement only where they say so. The precursor and the process may never have been tried, and volatility wasn't calculated. * marks an adsorbed species, (g) a gas and (s) a solid. Formulas show which atoms are joined, and no multiple bonds.", "caveat": "In rev-vdW-DF2's tests of this slab with Cl, CO and an adatom, a finer k-mesh than the energies' moved an energy of adsorption by up to 0.01 eV (0.5%), a wider cell (where the site was the same) by 0.01 eV (0.6%), and more held layers by 0.07 eV (3.3%), where the percentages are of those energies' mean size.", "series": ["Thermal ALD on Ru(0001) with O3, in which the metal's precursor changes", "Thermal ALD on Ru(0001) from Ru(EtCp)2, in which the co-reactant changes", "Thermal ALD from Ru(EtCp)2 and O3, in which the film or its face changes"], "conditions": "Ru(EtCp)2 at 10 Pa for 2 s, then O3 at 100 Pa for 10 s, each followed by 5 s in vacuum.", "method": {"slab": "The slab was cut from the crystal at rev-vdW-DF2's lattice (a = 2.711, c = 4.276 Å), and is 6.4 Å thick, with its lowest 50% of atoms held.", "dft": "Plane-wave PAW DFT in our DFT code. Each adsorbed fragment and each step was calculated alone on a slab about 11 to 14 Å wide. Learned potentials proposed poses and paths, and rev-vdW-DF2 gave the structures and the adsorbates' harmonic vibrations. r²SCAN+rVV10, optB88-vdW and RPBE are single points on those. optB88-vdW is close kin to rev-vdW-DF2, so their agreement shows little. RPBE has no dispersion, and can leave a molecule unbound on those structures, which acts as a false barrier to its landing, so its kinetics means little for bulky precursors.", "network": "The steps were listed by rule: the loss of each ligand, the scissions of small fragments, chosen transfers of H and of ligands, and the ways to volatile products. A step outside that list may be faster. A metal complex or silane that any of our cycles doses is taken only in the pose in which it lands, even where a step makes it on the face. Some have a form that is lower by 0.2 to about 2 eV, so such a step can be far too slow. A larger ligand breaks down only by the one or two routes that a rough search with the learned potential PET-MAD found easiest, and takes H in one order. That choice matters: for one Ru precursor, adding other cycles' carbon fragments cut the growth 7 to 600 times, and the precursor's own deposition thousands of times.", "rates": "Harmonic transition-state theory, on the adsorbates' own modes less a saddle's lowest, with those under 50 cm⁻¹ raised to that, and ideal gases with their full entropy. There's no tunnelling, and equivalent paths count once. Diffusion and a molecule's landing in its adsorbed state are assumed to have no barrier. An atom joins or leaves a solid, with no barrier, as a bare adatom. On a flat face a lone one usually lies well above the solid, so the last ligand may leave more easily at a real step or island. A metal atom can also do so with one of the face's O, as at a kink, and in a further run with one halogen. Either can give etching, which may or may not be real. Where DFT's layers of a compound film's own elements, or of Al or Zn, gather into islands, atoms also pass straight between those and the solids, which can speed etching as well as growth, though a step's values are a lone adatom's. Other atoms first have to leave theirs.", "simulation": "Our own mean-field rate equations, with 15 sites a nm² and nothing fitted to measurements, ran from the clean face for up to 100 cycles. Residues can go on building up for thousands, so even a growth that isn't marked as still changing may later fall, or stop. By-products never return, one with a metal, Si or B but no C or H leaves no faster than its vapour pressure in that functional allows (where it isn't also a reactant, and the calculated solids and 100 Pa of O2 can make it up; RPBE's is often many powers of ten above the others', and can give false etching), and the face keeps its structure. In a cycle, residues stay on top and block the face, and a solid that their chemical potentials favour is only noted. The precursor was also run by itself, on the steps that all its cycles on this face share, and once more with its metal's carbides, nitrides, oxides and phosphides free to grow and one atomic layer of the film within reach. Any carbon of its own can also become graphite, with no barrier, in a third such run, and in no other. In those three its own O, and its N except on a nitride, are crowded as its other fragments are. No other solid has a surface of its own, so the model can miss the growth of an oxide that ends a real window. The cycles ended sooner only where they repeated exactly, or were very slow to integrate. Any others are marked as still changing if their deposit varied by over 5% plus 0.005 atoms a nm² in the last 30, unless they swing. A swing's mean can depend on the time steps. Bare foreign adatoms that are under 1e-20 a site name no solid, unless the face also holds islands of them, or bare carbon chains.", "crowding": "A fragment's binding weakens as in DFT's layers of it, or of one with the same two or more atoms other than H, and steeply beyond the densest, which a small cell can make too sharp for a large ligand. Any other, and NH3, is raised by the layer's spreading pressure times its van der Waals footprint, and if it's volatile by at most its binding. Any attraction in DFT's layers is left out, unless single atoms gather into islands. A gas with a calculated vapour pressure counts as volatile above 1e-4 Pa, a sharp switch that can itself start or stop the growth. Only this cycle's own layers lend their curves, so another cycle on this face may crowd the same fragment differently. A molecule that may lie on top of the layer takes almost no room, so one that evaporates slowly can pile up past a layer. A metal complex's saddle is raised as its reactants are, and any other by the mean of its two sides. There are no hydrogen bonds between unlike species, so NH3 and H2O are hindered too much. In 5678 of our rev-vdW-DF2 calculations of a fragment or a saddle in a layer of another, made after this rule was chosen, the mean rise was 0.52 eV, and 0.80 eV by this rule, whose mean error was 0.50 eV (77% of the rises' mean size). 40% of those layers were of O, CO, Cl or F, and 75% on pure metals. A full layer can jam, since a step's products need their whole size in it, which can give a false lack of growth. Growth can be very sensitive to those sizes: making one residue 7% smaller cut one cycle's a hundredfold, and giving fragments that differ only in H their own sizes, in place of one, moved some onsets by over 200 K, in several functionals alike. The model also assumes that H crowds only H, that bare metal atoms crowd only each other, that a co-reactant's own O, N, halogen, Si, B, Al or Zn species crowd only each other (but for O beside a halide or oxide precursor), and that all the rest crowd each other. In DFT's layers those groups do crowd each other. The assumption stands in for a real layer's defects and for reactions on top of it, so the groups' amounts can add up to more than a real face holds. One further run has a single group. Where a layer was calculated in two cells, and its lone fragment binds more strongly in the wider one than in the narrower, that gain is left out, as is any smaller repulsion."}, "checks_against_measurements": ["This model missed our pass mark against published processes (70% of each outcome right, and temperatures within 50 K, better than guessing their median and 75% in order). So did an earlier version, whose cases guided its changes. It ran at its own doses, on flat faces, and is fitted to no case, but wasn't built blind to any. Growth counted, self-limited or not, at any temperature that the paper tried, unless one foreign solid stayed favoured. The figures are rev-vdW-DF2's. Its new cases are too few for a pass. Of 6 processes that grew the metal, it grew it in 3, but all of those are just old cases with one more dose. In 6 that grew an oxide or a nitride, it grew no metal, but nothing else either. For 7 precursors, its temperatures of decomposition were a mean 219 K from the published ones (42% of the absolute temperature; +162 K with its sign), or 120 K (23%; +40 K) if their carbon can become graphite, against 85 K for guessing their median. Many of the published ones are only upper bounds, and one is disputed. On the old cases, which are no test of the changes, it grew the metal in 19 of the 24 that did (RPBE in 4, and rev-vdW-DF2 in 2 if every adsorbate crowds every other), and wrongly in 3 of the 11 that didn't. It was off by 78 K (16%; +58 K) in 18 lowest reported temperatures of growth, against 47 K for guessing, and by 267 K (50%; +255 K) in 8 of decomposition, or 126 K (24%; +37 K) with graphite, against 86 K. Temperatures outside 50 to 650 °C count as those ends, and without graphite 9 of the 15 precursors didn't decompose below 650 °C. Most of the processes that grew the metal burn the ligands of Ru, Rh or Ir, and none confirms the model's growth from a chloride, or of a silicide or an aluminide.", "Against the tabulated enthalpies of 26 whole reactions of 12 precursors (halides, carbonyls and RuO₄), for each molecule of precursor, the mean absolute error was 1.57 eV (47% of the mean size) in rev-vdW-DF2, 1.59 (47%) in r²SCAN+rVV10, 1.94 (57%) in optB88-vdW and 1.76 (52%) in RPBE. Every one was too far uphill in every method, so the methods' spread doesn't show this error. VASP repeated three of them in all but RPBE, and was a further 0.05 to 0.36 eV uphill (2% to 13% of the error). In rev-vdW-DF2, 93 differences between them of over 0.3 eV (5.1 on average) were 15% off, and 95% had the right sign. So rev-vdW-DF2 missed our pass mark (0.5 eV and 15%). For 3 that burn two precursors' ligands, the mean absolute error was 5.53 eV (8.9% of the mean size) in rev-vdW-DF2, 4.46 (7.1%) in r²SCAN+rVV10, 5.67 (9.1%) in optB88-vdW and 4.88 (7.8%) in RPBE. So rev-vdW-DF2 missed our pass mark (the same).", "Against 15 barriers of small molecules on Ru, Rh, Ir and NiAl, derived from measurements (three are those of functionals that match molecular beams, one of them RPBE), the mean absolute error was 0.41 eV (46% of the mean size) in rev-vdW-DF2, 0.50 (55%) in r²SCAN+rVV10, 0.35 (39%) in optB88-vdW and 0.16 (18%) in RPBE. On average rev-vdW-DF2 put the 7 from the gas 0.56 eV (77%) too low, the 5 splittings on the surface 0.29 eV (31%) too low and the 3 recombinations 0.28 eV (22%) too high. In rev-vdW-DF2, 29 differences between them of over 0.2 eV (0.87 on average) were 58% off, and 86% had the right sign. So rev-vdW-DF2 missed our pass mark (0.2 eV and 25%, with differences under 50% off and 85% right in sign). RPBE met it. Trends between faces are barely tested. No measured case had a halogen, a precursor or a large ligand, or was on Mo or a silicide.", "Against 9 binding energies of H, O and small molecules on Ru, Rh and Ir, derived from measurements, the mean absolute error was 0.33 eV (29% of the mean size) in rev-vdW-DF2, 0.49 (43%) in r²SCAN+rVV10, 0.33 (29%) in optB88-vdW and 0.29 (25%) in RPBE. In rev-vdW-DF2, all of them were too strong. RPBE's error is mostly that of NH₃ and two alkanes, which it binds too weakly or not at all. In rev-vdW-DF2, 7 differences between them of over 0.2 eV (0.61 on average) were 25% off, and 100% had the right sign. So rev-vdW-DF2 missed our pass mark (0.2 eV and 25%, with differences under 50% off and 85% right in sign). Trends between faces are barely tested. No measured case had a halogen, a precursor or a large ligand, or was on Mo or a compound."], "this_network": {"fragments": 90, "steps": {"with a saddle": 148, "with no saddle on their lowest proposed path": 4, "with an estimated top": 3, "dropped, since a fragment of theirs falls apart by itself": 1}, "layers": 11}, "how_steps_are_given": "Each functional's list is the reaction energy and the barrier (electronic, in eV), and log10 of the rate constant per second at 200, 300 and 400 °C. All are for the bare face, and count from reactants that lie apart, so crowding changes them. A rate is the constant times each reactant's coverage, and a landing's is for one site at its dose's pressure. The bonds and the prefactor are rev-vdW-DF2's, and the prefactor goes with the electronic barrier at 300 °C. The lists of fastest steps rank only scissions, chosen transfers and desorption, and not additions or most other reverse steps, which may be faster.", "cycle": {"simulation": "rev-vdW-DF2's at 350 °C", "outcome": "self-limited growth", "its last cycle's balance for each Ru atom, to two figures, without traces but with side reactions, which an endless supply of gas can make huge": "Ru(EtCp)2(g) + 1e+07 O3(g) → Ru(s) + 13 CO2(g) + 0.7 CO(g) + 8.5 H2(g) + 1.5e+07 O2(g) + 0.49 H2O(g)", "route": "One closed route along that cycle's net flows, for one unit of Ru. Others run beside it, so its net reaction needn't be the balance.", "net": {"reaction": "Ru(EtCp)2(g) + 28 O3(g) → Ru(s) + 14 CO2(g) + 9 H2(g) + 28 O2(g)", "electronic energy, and free energy at 200, 300 and 400 °C with each gas at 1 bar, in eV": {"rev-vdW-DF2": [-91.02, -106.45, -109.43, -112.38], "r²SCAN+rVV10": [-103.39, -118.82, -121.81, -124.76], "optB88-vdW": [-92.87, -108.3, -111.29, -114.24], "RPBE": [-95.27, -110.7, -113.69, -116.64]}, "agreement": "The functionals agree on the sign at 300 °C, where they differ by up to 12.38 eV, or 11% of its mean size.", "by_other_methods": {"about": "Enthalpy at 298 K, partly from measurement. The gases and the solid's free atoms are in each method, in Gaussians, with rev-vdW-DF2's vibrations. The atoms condense by their elements' measured enthalpies of sublimation (CRC Handbook, 2000), and a compound forms from its elements in rev-vdW-DF2. It has no spin–orbit coupling, whose lowering of a heavy atom would put deposition further downhill. No rate or simulation uses it. Against the tabulated enthalpies of 12 reductions of gaseous halides and oxides by H₂, the mean absolute error was 0.46 eV (20% of the mean size) in ωB97M-V, 0.55 (23%) in ωB97M(2) and 0.35 (15%) in CCSD(T). So ωB97M-V missed our pass mark (0.5 eV and 15%). On the 26 reactions by which the slabs' methods were checked, the mean absolute error was 0.72 eV (21% of the mean size) in ωB97M-V, 0.85 (25%) in ωB97M(2) and 0.32 (9.4%) in CCSD(T). On the 3 that burn ligands, the mean absolute error was 1.68 eV (2.7% of the mean size) in ωB97M-V, 1.68 (2.7%) in ωB97M(2) and 0.32 (2.1%) in CCSD(T) (on the 1 that gave a value). No scored case had Rh or Ir.", "enthalpy_at_25_°C_eV": {"CCSD(T)": -101.33, "ωB97M-V": -109.87, "ωB97M(2)": -108.57}}}, "doses": [{"dose": "Ru(EtCp)2", "sum": "Ru(EtCp)2(g) → Ru(s) + 7/2 CCHCHC* + 11/2 H2(g)", "steps": [{"step": "Ru(EtCp)2(g) → Ru(EtCp)2*", "rev-vdW-DF2": [-1.45, 0.0, 3.7, 3.6, 3.6], "r²SCAN+rVV10": [-1.83, 0.0, 3.7, 3.6, 3.6], "optB88-vdW": [-1.45, 0.0, 3.7, 3.6, 3.6], "RPBE": [0.58, 0.58, -7.1, -5.9, -5.1]}, {"step": "Ru(EtCp)2* → Ru(cyclo[C(CHCH3)CHCHCHCH])(EtCp)* + H*", "rev-vdW-DF2": [-2.03, 0.39, 10.0, 10.5, 10.9], "r²SCAN+rVV10": [-2.22, 0.37, 10.3, 10.8, 11.1], "optB88-vdW": [-1.85, 0.52, 8.6, 9.4, 10.0], "RPBE": [-0.9, 0.7, 6.8, 7.9, 8.7], "bonds_at_the_saddle": "C–H 1.45 Å", "log10_prefactor": 14.0}, {"step": "Ru(cyclo[C(CHCH3)CHCHCHCH])(EtCp)* → Ru(EtCp)* + cyclo[C(CHCH3)CHCHCHCH]*", "rev-vdW-DF2": [-0.86, 0.1, 12.1, 12.3, 12.5], "r²SCAN+rVV10": [-0.89, 0.13, 11.8, 12.1, 12.3], "optB88-vdW": [-0.93, 0.07, 12.5, 12.7, 12.8], "RPBE": [-1.11, 0.18, 11.3, 11.6, 11.9], "bonds_at_the_saddle": "Ru–C 2.59 Å", "log10_prefactor": 13.2}, {"step": "Ru(EtCp)* → Ru(cyclo[C(CHCH3)CHCHCHCH])* + H*", "rev-vdW-DF2": [-0.16, 0.72, 6.3, 7.3, 8.1], "r²SCAN+rVV10": [-0.23, 0.71, 6.4, 7.4, 8.2], "optB88-vdW": [0.09, 0.83, 5.1, 6.3, 7.2], "RPBE": [0.87, 1.09, 2.3, 4.0, 5.3], "bonds_at_the_saddle": "C–H 1.62 Å", "log10_prefactor": 13.6}, {"step": "Ru(cyclo[C(CHCH3)CHCHCHCH])* → Ru* + cyclo[C(CHCH3)CHCHCHCH]*", "rev-vdW-DF2": [-0.47, 0.45, 7.8, 8.7, 9.4], "r²SCAN+rVV10": [-0.49, 0.44, 8.0, 8.9, 9.5], "optB88-vdW": [-0.51, 0.43, 8.1, 8.9, 9.6], "RPBE": [-0.56, 0.45, 7.9, 8.8, 9.4], "bonds_at_the_saddle": "Ru–C 2.54 Å", "log10_prefactor": 12.7}, {"step": "cyclo[C(CHCH3)CHCHCHCH]* → cyclo[C(CHCH2)CHCHCHCH]* + H*", "times": "2", "rev-vdW-DF2": [-0.41, 0.56, 8.0, 8.8, 9.4], "r²SCAN+rVV10": [-0.52, 0.54, 8.2, 9.0, 9.6], "optB88-vdW": [-0.26, 0.66, 6.9, 7.9, 8.7], "RPBE": [-0.18, 0.69, 6.5, 7.6, 8.4], "bonds_at_the_saddle": "C–H 1.38 Å", "log10_prefactor": 13.7}, {"step": "cyclo[C(CHCH2)CHCHCHCH]* → cyclo[C(CHCH)CHCHCHCH]* + H*", "times": "2", "rev-vdW-DF2": [-0.18, 0.42, 9.8, 10.3, 10.7], "r²SCAN+rVV10": [-0.22, 0.42, 9.8, 10.4, 10.8], "optB88-vdW": [-0.1, 0.49, 9.0, 9.7, 10.2], "RPBE": [-0.09, 0.5, 8.9, 9.6, 10.1], "bonds_at_the_saddle": "C–H 1.59 Å", "log10_prefactor": 14.0}, {"step": "cyclo[C(CHCH)CHCHCHCH]* → cyclo[C(CHC)CHCHCHCH]* + H*", "times": "2", "rev-vdW-DF2": [-0.24, 0.36, 10.5, 11.0, 11.4], "r²SCAN+rVV10": [-0.29, 0.35, 10.5, 11.0, 11.4], "optB88-vdW": [-0.18, 0.4, 10.0, 10.6, 11.0], "RPBE": [-0.21, 0.38, 10.2, 10.8, 11.2], "bonds_at_the_saddle": "C–H 1.61 Å", "log10_prefactor": 14.1}, {"step": "cyclo[C(CHC)CHCHCHCH]* → CHCHCHC(CH)CHC*", "times": "2", "rev-vdW-DF2": [0.29, 0.95, 3.1, 4.8, 6.0], "r²SCAN+rVV10": [0.22, 1.0, 2.5, 4.3, 5.5], "optB88-vdW": [0.44, 1.01, 2.5, 4.2, 5.5], "RPBE": [0.43, 1.0, 2.5, 4.3, 5.5], "bonds_at_the_saddle": "C–C 1.99 Å", "log10_prefactor": 13.1}, {"step": "CHCHCHC(CH)CHC* → CCHCHC(CH)CHC* + H*", "times": "2", "rev-vdW-DF2": [-0.34, 0.25, 11.5, 11.8, 12.1], "r²SCAN+rVV10": [-0.38, 0.25, 11.5, 11.8, 12.1], "optB88-vdW": [-0.31, 0.27, 11.2, 11.6, 11.9], "RPBE": [-0.33, 0.25, 11.4, 11.8, 12.0], "bonds_at_the_saddle": "C–H 1.60 Å", "log10_prefactor": 14.0}, {"step": "CCHCHC(CH)CHC* → CCHCHC(C)CHC* + H*", "times": "2", "rev-vdW-DF2": [-0.23, 0.34, 10.6, 11.2, 11.6], "r²SCAN+rVV10": [-0.27, 0.39, 10.1, 10.7, 11.2], "optB88-vdW": [-0.18, 0.29, 11.2, 11.6, 12.0], "RPBE": [-0.19, 0.18, 12.4, 12.6, 12.8], "bonds_at_the_saddle": "C–H 1.61 Å", "log10_prefactor": 14.2}, {"step": "CCHCHC(C)CHC* → CCHCHCCHC* + C*", "times": "2", "rev-vdW-DF2": [-0.17, 0.99, 3.0, 4.8, 6.1], "r²SCAN+rVV10": [-0.28, 1.05, 2.4, 4.3, 5.7], "optB88-vdW": [-0.17, 0.9, 4.0, 5.6, 6.8], "RPBE": [-0.19, 0.83, 4.7, 6.3, 7.3], "bonds_at_the_saddle": "C–C 2.16 Å", "log10_prefactor": 13.5}, {"step": "CCHCHCCHC* → CCHCHC* + CHC*", "times": "2", "rev-vdW-DF2": [-0.03, 1.11, 2.3, 4.3, 5.7], "r²SCAN+rVV10": [-0.11, 1.12, 2.2, 4.2, 5.6], "optB88-vdW": [0.01, 1.7, 3.8, 5.3], "RPBE": [-0.05, 1.13, 2.1, 4.1, 5.6], "bonds_at_the_saddle": "C–C 1.89 Å", "log10_prefactor": 14.0}, {"step": "CHC* → CH* + C*", "times": "1/2", "rev-vdW-DF2": [-0.3, 1.04, 2.1, 3.9, 5.3], "r²SCAN+rVV10": [-0.41, 1.07, 1.8, 3.7, 5.1], "optB88-vdW": [-0.32, 1.03, 2.2, 4.0, 5.4], "RPBE": [-0.26, 1.05, 2.0, 3.9, 5.2], "bonds_at_the_saddle": "C–C 2.12 Å", "log10_prefactor": 13.1}, {"step": "CH* → C* + H*", "times": "1/2", "rev-vdW-DF2": [0.05, 0.84, 5.2, 6.6, 7.6], "r²SCAN+rVV10": [-0.04, 0.82, 5.4, 6.8, 7.8], "optB88-vdW": [0.11, 0.9, 4.6, 6.1, 7.2], "RPBE": [0.12, 0.9, 4.7, 6.2, 7.2], "bonds_at_the_saddle": "C–H 1.62 Å", "log10_prefactor": 14.1}, {"step": "CHC* + C* → CCHC*", "times": "3/2", "rev-vdW-DF2": [0.33, 1.23, 0.0, 2.3, 3.9], "r²SCAN+rVV10": [0.47, 1.34, -1.1, 1.4, 3.1], "optB88-vdW": [0.3, 1.25, -0.1, 2.2, 3.8], "RPBE": [0.27, 1.23, 0.1, 2.3, 3.9], "bonds_at_the_saddle": "C–C 1.90 Å", "log10_prefactor": 13.1}, {"step": "CCHC* + H* → CHCHC*", "times": "3/2", "rev-vdW-DF2": [-0.09, 0.56, 7.3, 8.3, 9.1], "r²SCAN+rVV10": [-0.06, 0.6, 6.9, 8.0, 8.8], "optB88-vdW": [-0.17, 0.56, 7.3, 8.4, 9.1], "RPBE": [-0.14, 0.56, 7.3, 8.4, 9.1], "bonds_at_the_saddle": "C–H 1.67 Å", "log10_prefactor": 13.3}, {"step": "CHCHC* + C* → CCHCHC*", "times": "3/2", "rev-vdW-DF2": [-0.28, 1.02, 2.0, 3.9, 5.3], "r²SCAN+rVV10": [-0.14, 0.5, 2.7, 4.2], "optB88-vdW": [-0.3, 1.04, 1.8, 3.8, 5.1], "RPBE": [-0.34, 1.01, 2.1, 4.0, 5.4], "bonds_at_the_saddle": "C–C 2.00 Å", "log10_prefactor": 12.9}, {"step": "2 H* → H2*, with no saddle by assumption", "times": "11/2", "note": "Many starts of H2* fell apart as they relaxed on the learned potential PET-MAD, so the simulation lets it split and rejoin with no saddle, beside any path that has one. DFT didn't test that.", "reaction_energy_eV": {"rev-vdW-DF2": 0.71, "r²SCAN+rVV10": 0.77, "optB88-vdW": 0.67, "RPBE": 0.66}}, {"step": "H2* → H2(g)", "times": "11/2", "rev-vdW-DF2": [0.52, 0.52, 9.1, 9.9, 10.5], "r²SCAN+rVV10": [0.69, 0.69, 7.3, 8.5, 9.3], "optB88-vdW": [0.44, 0.44, 9.9, 10.6, 11.1], "RPBE": [0.28, 0.28, 11.6, 12.0, 12.3], "log10_prefactor": 14.5}, {"step": "Ru* → Ru(s)", "reaction_energy_eV": {"rev-vdW-DF2": -1.34, "r²SCAN+rVV10": -1.37, "optB88-vdW": -1.26, "RPBE": -1.24}}]}, {"dose": "O3", "sum": "7/2 CCHCHC* + 28 O3(g) → 14 CO2(g) + 7/2 H2(g) + 28 O2(g)", "steps": [{"step": "CCHCHC* → CHCHC* + C*", "times": "7/2", "rev-vdW-DF2": [0.28, 1.3, -0.4, 1.9, 3.6], "r²SCAN+rVV10": [0.14, 1.3, -0.4, 2.0, 3.6], "optB88-vdW": [0.3, 1.33, -0.7, 1.7, 3.4], "RPBE": [0.34, 1.35, -1.0, 1.5, 3.2], "bonds_at_the_saddle": "C–C 2.00 Å", "log10_prefactor": 13.4}, {"step": "O3(g) → O2* + O*", "times": "28", "note": "No minimum was found for O3*, whose pieces stand for it.", "rev-vdW-DF2": [-5.37, 0.0, 5.1, 5.0, 5.0], "r²SCAN+rVV10": [-5.83, 0.0, 5.1, 5.0, 5.0], "optB88-vdW": [-5.46, 0.0, 5.1, 5.0, 5.0], "RPBE": [-4.38, 0.0, 5.1, 5.0, 5.0]}, {"step": "CHCHC* → CCHC* + H*", "times": "7/2", "rev-vdW-DF2": [0.09, 0.65, 7.6, 8.6, 9.3], "r²SCAN+rVV10": [0.06, 0.66, 7.5, 8.5, 9.2], "optB88-vdW": [0.17, 0.73, 6.7, 7.9, 8.7], "RPBE": [0.14, 0.7, 7.0, 8.1, 8.9], "bonds_at_the_saddle": "C–H 1.67 Å", "log10_prefactor": 14.3}, {"step": "CCHC* → CHC* + C*", "times": "7/2", "rev-vdW-DF2": [-0.33, 0.91, 4.3, 5.9, 7.1], "r²SCAN+rVV10": [-0.47, 0.86, 4.7, 6.3, 7.4], "optB88-vdW": [-0.3, 0.95, 3.9, 5.6, 6.8], "RPBE": [-0.27, 0.96, 3.7, 5.5, 6.7], "bonds_at_the_saddle": "C–C 1.90 Å", "log10_prefactor": 13.9}, {"step": "CHC* + O* → CHCO*", "times": "7/2", "rev-vdW-DF2": [0.84, 2.14, -9.6, -5.6, -2.8], "r²SCAN+rVV10": [0.98, 2.37, -12.0, -7.6, -4.5], "optB88-vdW": [0.85, 2.1, -9.2, -5.3, -2.5], "RPBE": [0.65, 2.05, -8.7, -4.9, -2.2], "bonds_at_the_saddle": "C–O 1.81 Å", "log10_prefactor": 13.2}, {"step": "CHCO* → CO* + CH*", "times": "7/2", "rev-vdW-DF2": [-0.89, 0.36, 10.0, 10.6, 11.1], "r²SCAN+rVV10": [-0.95, 0.43, 9.3, 10.1, 10.6], "optB88-vdW": [-0.99, 0.34, 10.2, 10.8, 11.3], "RPBE": [-1.11, 0.26, 11.1, 11.5, 11.9], "bonds_at_the_saddle": "C–C 1.74 Å", "log10_prefactor": 13.8}, {"step": "O2* → O2(g)", "times": "28", "rev-vdW-DF2": [1.0, 1.0, 5.8, 7.5, 8.7], "r²SCAN+rVV10": [0.82, 0.82, 7.7, 9.1, 10.1], "optB88-vdW": [1.02, 1.02, 5.5, 7.3, 8.5], "RPBE": [0.36, 0.36, 12.6, 13.1, 13.1], "log10_prefactor": 16.3}, {"step": "CH* → C* + H*", "times": "7/2", "values": "as above"}, {"step": "C* + O* → CO*", "times": "21/2", "rev-vdW-DF2": [0.25, 2.28, -10.4, -6.1, -3.2], "r²SCAN+rVV10": [0.44, 2.51, -12.7, -8.1, -4.8], "optB88-vdW": [0.18, 2.3, -10.6, -6.3, -3.3], "RPBE": [-0.21, 2.21, -9.6, -5.5, -2.6], "bonds_at_the_saddle": "C–O 1.77 Å", "log10_prefactor": 13.9}, {"step": "CO* + O* → CO2*", "times": "14", "rev-vdW-DF2": [1.39, 1.67, -4.9, -1.8, 0.4], "r²SCAN+rVV10": [1.45, 1.85, -6.7, -3.3, -0.9], "optB88-vdW": [1.46, 1.68, -5.0, -1.9, 0.3], "RPBE": [1.5, 1.68, -4.9, -1.8, 0.3], "bonds_at_the_saddle": "O–C 1.69 Å", "log10_prefactor": 12.9}, {"step": "CO2* → CO2(g)", "times": "14", "rev-vdW-DF2": [0.5, 0.5, 10.9, 11.8, 12.4], "r²SCAN+rVV10": [0.74, 0.74, 8.3, 9.7, 10.6], "optB88-vdW": [0.45, 0.45, 11.4, 12.2, 12.8], "RPBE": [-0.37, 0.0, 13.0, 13.1, 13.1], "log10_prefactor": 16.2}, {"step": "2 H* → H2*, with no saddle by assumption", "times": "7/2", "values": "as above"}, {"step": "H2* → H2(g)", "times": "7/2", "values": "as above"}]}]}, "competing_reactions": {"fastest_steps_of_each_reactant_and_ligand": {"Ru(EtCp)2*": [{"step": "Ru(EtCp)2* → Ru(cyclo[C(CHCH3)CHCHCHCH])(EtCp)* + H*", "values": "as above"}, {"step": "Ru(EtCp)2* → Ru(EtCp)2(g)", "rev-vdW-DF2": [1.45, 1.45, 2.1, 4.8, 6.7], "r²SCAN+rVV10": [1.83, 1.83, -1.9, 1.5, 3.8], "optB88-vdW": [1.45, 1.45, 2.1, 4.8, 6.6], "RPBE": [-0.58, 0.0, 13.0, 13.1, 13.1], "log10_prefactor": 17.6}, {"step": "Ru(EtCp)2* + O* → Ru(EtCp)* + cyclo[C(CH2CH3)(O)CHCHCHCH]*", "note": "Its top isn't a converged saddle, but is held where a learned potential's was.", "rev-vdW-DF2": [-0.78, 1.4, 3.3, 4.7], "r²SCAN+rVV10": [-0.78, 1.21, 0.9, 2.9, 4.3], "optB88-vdW": [-0.78, 1.21, 1.0, 3.0, 4.4], "RPBE": [-0.3, 1.22, 0.8, 2.8, 4.3], "log10_prefactor": 13.6}], "(EtCp)*": [{"step": "(EtCp)* → cyclo[C(CHCH3)CHCHCHCH]* + H*", "rev-vdW-DF2": [-0.63, 0.17, 12.1, 12.3, 12.4], "r²SCAN+rVV10": [-0.68, 0.17, 12.1, 12.2, 12.4], "optB88-vdW": [-0.57, 0.24, 11.4, 11.7, 11.9], "RPBE": [-0.48, 0.24, 11.3, 11.6, 11.8], "bonds_at_the_saddle": "C–H 1.46 Å", "log10_prefactor": 13.7}, {"step": "(EtCp)* + O* → cyclo[C(CHCH3)CHCHCHCH]* + OH*", "rev-vdW-DF2": [0.1, 1.27, 0.6, 2.8, 4.3], "r²SCAN+rVV10": [0.13, 1.39, -0.7, 1.7, 3.4], "optB88-vdW": [0.13, 1.32, 0.1, 2.3, 3.9], "RPBE": [0.19, 1.34, -0.2, 2.1, 3.8], "bonds_at_the_saddle": "C–H 1.41 Å, H–O 1.35 Å", "log10_prefactor": 13.9}]}, "the_precursor_alone": {"about": "One dose and purge of the precursor on the clean face at 400 °C, in rev-vdW-DF2's simulation.", "gases_given_off_less_taken_up_per_nm2": {"H2(g)": 7.3, "Ru(EtCp)2(g)": -1.3}, "left_on_each_nm2": {"CCHCHC*": 2.7, "CCHCHC(C)CHC*": 0.63, "CCHC*": 0.59, "CCHCHCCHC*": 0.1}, "one_of_its_routes": "Ru(EtCp)2(g) → Ru(s) + 2 CCHCHC(C)CHC* + 6 H2(g)", "steps": [{"step": "Ru(EtCp)2(g) → Ru(EtCp)2*", "values": "as above"}, {"step": "Ru(EtCp)2* → Ru(cyclo[C(CHCH3)CHCHCHCH])(EtCp)* + H*", "values": "as above"}, {"step": "Ru(cyclo[C(CHCH3)CHCHCHCH])(EtCp)* → Ru(EtCp)* + cyclo[C(CHCH3)CHCHCHCH]*", "values": "as above"}, {"step": "Ru(EtCp)* → Ru(cyclo[C(CHCH3)CHCHCHCH])* + H*", "values": "as above"}, {"step": "Ru(cyclo[C(CHCH3)CHCHCHCH])* → Ru* + cyclo[C(CHCH3)CHCHCHCH]*", "values": "as above"}, {"step": "cyclo[C(CHCH3)CHCHCHCH]* → cyclo[C(CHCH2)CHCHCHCH]* + H*", "times": "2", "values": "as above"}, {"step": "cyclo[C(CHCH2)CHCHCHCH]* → cyclo[C(CHCH)CHCHCHCH]* + H*", "times": "2", "values": "as above"}, {"step": "cyclo[C(CHCH)CHCHCHCH]* → cyclo[C(CHC)CHCHCHCH]* + H*", "times": "2", "values": "as above"}, {"step": "cyclo[C(CHC)CHCHCHCH]* → CHCHCHC(CH)CHC*", "times": "2", "values": "as above"}, {"step": "CHCHCHC(CH)CHC* → CCHCHC(CH)CHC* + H*", "times": "2", "values": "as above"}, {"step": "CCHCHC(CH)CHC* → CCHCHC(C)CHC* + H*", "times": "2", "values": "as above"}, {"step": "2 H* → H2*, with no saddle by assumption", "times": "6", "values": "as above"}, {"step": "H2* → H2(g)", "times": "6", "values": "as above"}, {"step": "Ru* → Ru(s)", "values": "as above"}]}, "by_thermodynamics": {"about": "Each reactant's most favourable overall reaction by itself or with the film, whatever its rate, among the calculated solids and this network's gases, by rev-vdW-DF2's free energy at 300 °C.", "Ru(EtCp)2": {"reaction": "Ru(EtCp)2(g) → Ru(s) + 19/2 C(s) + 9/2 CH4(g)", "electronic energy, and free energy at 200, 300 and 400 °C with each gas at 1 bar, in eV": {"rev-vdW-DF2": [-4.77, -7.06, -7.48, -7.89], "r²SCAN+rVV10": [-4.83, -7.13, -7.55, -7.95], "optB88-vdW": [-4.96, -7.26, -7.68, -8.08], "RPBE": [-3.83, -6.12, -6.54, -6.95]}, "agreement": "The functionals agree on the sign at 300 °C, where they differ by up to 1.14 eV, or 16% of its mean size."}, "O3": {"reaction": "3/2 Ru(s) + O3(g) → 3/2 RuO2(s)", "electronic energy, and free energy at 200, 300 and 400 °C with each gas at 1 bar, in eV": {"rev-vdW-DF2": [-6.59, -5.51, -5.3, -5.09], "r²SCAN+rVV10": [-7.4, -6.32, -6.11, -5.9], "optB88-vdW": [-7.05, -5.96, -5.75, -5.54], "RPBE": [-5.23, -4.15, -3.94, -3.73]}, "agreement": "The functionals agree on the sign at 300 °C, where they differ by up to 2.17 eV, or 41% of its mean size."}}, "decomposition_in_the_gas": {"method": "Single points in Gaussian bases in our DFT code, on PBE0-D3(BJ) structures, for the single steps that a search with the learned potential OrbMol-v2 found likeliest. Saddles have transition-state theory's rates, and bonds that break without one a ceiling, from rejoining at every collision. The rates are for 10 Pa of the vapour in 100 Pa of N2, and are forward ones alone, so less is lost where the products rejoin. Surfaces, chains and routes of several steps aren't counted, and can be far faster. Against 5 measured rates of silanes' and aluminium alkyls' eliminations at high pressure, the rates were off by a mean factor of 18.1 in ωB97M-V, 19.8 in PBE0-D3(BJ) and 86.0 in r²SCAN-D4. As free-energy barriers, in ωB97M-V, 8 differences between them of over 0.2 eV (0.68 on average) were 29% off, and 100% had the right sign. So ωB97M-V missed our pass mark (tenfold, with differences under 50% off and 85% right in sign). No transition metal's rate was checked, nor the slowing at low pressure. These rates aren't in the simulation.", "Ru(EtCp)2": {"fastest_at_400_°C": "Ru(EtCp)2 → Ru(cyclo[C(CH2)CHCHCHCH])(EtCp) + CH3", "log10 of a ceiling on the calculated channels' forward rate per second at 200, 300 and 400 °C": {"ωB97M-V": [-18.3, -11.7, -7.0], "PBE0-D3(BJ)": [-16.8, -10.4, -5.9], "r²SCAN-D4": [-13.3, -7.5, -3.5], "ωB97M(2)": [-18.6, -11.9, -7.2], "CCSD(T)": [-17.8, -11.2, -6.6]}}, "O3": {"fastest_at_400_°C": "O3 → O2 + O", "log10 of a ceiling on the calculated channels' forward rate per second at 200, 300 and 400 °C": {"ωB97M-V": [0.5, 1.8, 2.7], "PBE0-D3(BJ)": [0.5, 1.8, 2.7], "r²SCAN-D4": [-1.4, 0.2, 1.4], "ωB97M(2)": [0.3, 1.6, 2.5], "CCSD(T)": [-1.6, 0.1, 1.3]}}}}, "simulated_growth": {"about": "Simulated every 25 °C. Growth is the metal's atoms a nm² in the last cycle, and counts from 0.15. It's unlimited, as in chemical vapour deposition, if it's over 30 or if a dose of the precursor by itself still deposits over a quarter as much after 200 to 1,900 s of it, on the shared steps, which lack any traps or routes that this cycle's add. That deposit may then still be changing, by tenfold or more. What one reactant deposits otherwise is named at about that share, and etching is a net loss of the metal. Such rates assume an endless supply of gas. Self-limited growth needn't be saturated, since the cycle may clear the residues that stop a reactant by itself. A window is where growth is self-limited, the metal's share of the deposit is within 9 at.% of the film's, the precursor doesn't go on depositing with its residues, and no foreign solid is named. One is named only if it's favoured at the end of every dose (in unlimited growth, of the precursor's), among the elements and the incomplete set of compounds, nearly all binary, that were calculated. The face also has to hold over one atom a nm² of each of its foreign elements, even if only in whole ligands, so a solid may be favoured within a window too. Of several, the one that gains most for each of its atoms is named, though another may be more stable. Wherever growth passed those tests as self-limited, up to five cycles were also run with the precursor's dose 100 times as long, and likewise with that of any co-reactant with Al or Zn. The precursor's part of a deposit is its metal, and that co-reactant's is all the rest. Unless that part was then under 4.5 atoms a nm², or under 7.5 times the usual growth, whole runs followed with the dose 10 and 100 times as long, and one that swings gives its mean. A rise from one length to the next is steep if each usual dose's length adds over 0.15 atoms a nm², and over a quarter of the usual growth. Growth doesn't count as self-limited where that part passes 45 atoms a nm² (80 for the precursor on a metal, with a co-reactant of Si or B, or with one of Al or Zn where the precursor alone deposits under 0.15) with or after a steep rise, even if it then levels off. Where the hundredfold dose gave under 45, but over 13.5 and over 22.5 times the usual growth, a dose 1,000 times as long was run too, which counts only if its own rise is steep. All those runs start from the clean face, which a longer dose can poison sooner, so a rise can be missed. The amounts are given up to 400 °C, and not for the further runs. All four functionals put every checked deposition from a halide, a carbonyl or RuO4 too far uphill, by about half of its enthalpy's mean size, so a lack of growth, or etching, may be false even where they agree.", "doubt": "The precursor's carbon has no sink in the model's main runs, so any that stays shuts the face, and limits the growth by assumption. A lack of deposition by the precursor alone, or a window's upper end, is therefore no sign that it's stable. In the other limit, if its carbon can also become graphite with no barrier, which may be too easy, the precursor alone first goes on depositing at 250 °C in rev-vdW-DF2. Only bare C atoms and chains become graphite, so any other fragments can jam the face, and delay that by over 100 K. Up to 400 °C the film is etched as RuO4 in only some functionals (350 to 400 °C in RPBE), so that may be their error. Whether rev-vdW-DF2 has a window rests on which adsorbates are assumed to crowd each other.", "rev-vdW-DF2": {"outcomes": {"50 to 225 °C": "no growth of Ru, with solid RuO2 favoured", "250 to 275 °C": "self-limited growth, with solid RuO2 favoured", "300 to 650 °C": "self-limited growth"}, "°C": [100, 150, 200, 250, 300, 350, 400], "Ru in a cycle": [0, 0, 0, 1.2, 1.4, 1.5, 1.6], "Ru from the precursor alone, with no sink for its carbon": [0, 0, 0, 0, 0, 0, 0], "Ru from the precursor alone, if its residues can form solids, and its carbon graphite, with no barrier": [0, 0, 0, 1.8, 3.1, 43, 700], "C left in broken ligands by its first dose": [18, 18, 18, 18, 18, 18, 18], "at_225_°C_where_the_cycles_give_no_growth": {"left_on_each_nm2": {"O*": 16, "RuO(EtCp)*": 2.3}, "most_limiting_step": "Ru(EtCp)* → Ru(cyclo[C(CHCH3)CHCHCHCH])* + H*, in the dose and purge of Ru(EtCp)2. Its barrier on the bare face is 0.72 eV. Made ten times faster both ways, it raises the growth a few cycles later from 8.6e-07 to 8.6e-06, the most of 30 tried that pile up no residue. Over the last 20 of 200 more cycles the mean growth is 8.5e-06 with that haste, and 8.6e-07 without."}}, "r²SCAN+rVV10": {"outcomes": {"50 to 250 °C": "no growth of Ru, with solid RuO2 favoured", "275 to 325 °C": "self-limited growth, with solid RuO2 favoured", "350 to 650 °C": "self-limited growth"}, "°C": [100, 150, 200, 250, 300, 350, 400], "Ru in a cycle": [0, 0, 0, 0, 1.3, 1.3, 1.4], "Ru from the precursor alone, with no sink for its carbon": [0, 0, 0, 0, 0, 0, 0], "Ru from the precursor alone, if its residues can form solids, and its carbon graphite, with no barrier": [0, 0, 0, 1.6, 1.9, 4.8, 87], "C left in broken ligands by its first dose": [20, 19, 19, 19, 18, 18, 18], "at_250_°C_where_the_cycles_give_no_growth": {"left_on_each_nm2": {"O*": 16, "RuO(EtCp)*": 2.3}, "most_limiting_step": "Ru(EtCp)* → Ru(cyclo[C(CHCH3)CHCHCHCH])* + H*, in the dose and purge of Ru(EtCp)2. Its barrier on the bare face is 0.71 eV. Made ten times faster both ways, it raises the growth a few cycles later from 9.1e-06 to 8.1e-05, the most of 33 tried that pile up no residue. Over the last 20 of 200 more cycles the mean growth is 7.8e-05 with that haste, and 9.1e-06 without."}}, "optB88-vdW": {"outcomes": {"50 to 250 °C": "no growth of Ru, with solid RuO2 favoured", "275 to 300 °C": "self-limited growth, with solid RuO2 favoured", "325 to 650 °C": "self-limited growth"}, "°C": [100, 150, 200, 250, 300, 350, 400], "Ru in a cycle": [0, 0, 0, 0, 1.4, 1.5, 1.5], "Ru from the precursor alone, with no sink for its carbon": [0, 0, 0, 0, 0, 0, 0], "Ru from the precursor alone, if its residues can form solids, and its carbon graphite, with no barrier": [0, 0, 0, 1.9, 3.5, 43, 640], "C left in broken ligands by its first dose": [18, 18, 18, 18, 17, 17, 15], "at_250_°C_where_the_cycles_give_no_growth": {"left_on_each_nm2": {"O*": 16, "RuO(EtCp)*": 2.3, "CCHCHC*": 0.062}, "most_limiting_step": "Ru(EtCp)* → Ru(cyclo[C(CHCH3)CHCHCHCH])* + H*, in the dose and purge of Ru(EtCp)2. Its barrier on the bare face is 0.83 eV. Made ten times faster both ways, it raises the growth a few cycles later from 1e-06 to 1e-05, the most of 34 tried that pile up no residue. Over the last 20 of 200 more cycles the mean growth is 1e-05 with that haste, and 1e-06 without."}}, "RPBE": {"outcomes": {"50 to 325 °C": "no growth of Ru, with solid RuO2 favoured", "350 to 650 °C": "etching"}, "°C": [100, 150, 200, 250, 300, 350, 400], "Ru in a cycle": [0, 0, 0, 0, 0, -1.0, -1.1], "Ru from the precursor alone, with no sink for its carbon": [0, 0, 0, 0, 0, 0, 0], "Ru from the precursor alone, if its residues can form solids, and its carbon graphite, with no barrier": [0, 0, 0, 0, 0, 0, 0], "C left in broken ligands by its first dose": [0, 0, 0, 0, 0, 0, 0], "at_325_°C_where_the_cycles_give_no_growth": {"left_on_each_nm2": {"O*": 14}}}, "rev-vdW-DF2, if every adsorbate crowds every other": {"50 to 225 °C": "no growth of Ru, with solid RuO2 favoured", "250 to 475 °C": "no growth of Ru, with solid C favoured", "500 °C": "no growth of Ru, with solid RuO2 favoured", "525 to 550 °C": "self-limited growth, with solid C favoured", "575 to 650 °C": "etching"}}, "one_simulated_cycle": {"about": "Cycle 3 of rev-vdW-DF2's simulation at 350 °C, on each nm². Only the largest amounts are given.", "doses": [{"dose": "Ru(EtCp)2", "gases_given_off_less_taken_up": {"H2(g)": 9.3, "CO2(g)": 3.6, "Ru(EtCp)2(g)": -1.5, "CO(g)": 1.1, "H2O(g)": 0.26}, "left_after_its_purge": {"O*": 7.3, "CCHCHC*": 3.5, "C*": 0.34, "CCHC*": 0.31, "CCHCHC(C)CHC*": 0.1, "CCHCHCCHC*": 0.074}}, {"dose": "O3", "gases_given_off_less_taken_up": {"O2(g)": 23000000, "O3(g)": -15000000, "CO2(g)": 16, "H2(g)": 3.4, "H2O(g)": 0.47}, "left_after_its_purge": {"O*": 16}}]}, "simulated_window_up_to_400_°C": {"rev-vdW-DF2": "300 to 400 °C", "r²SCAN+rVV10": "350 to 400 °C", "optB88-vdW": "325 to 400 °C", "RPBE": "none", "agreement": "The functionals disagree on whether there is one.", "rev-vdW-DF2, if every adsorbate crowds every other": "none", "what the precursor's own deposition leaves of each window if its carbon can also become graphite with no barrier": {"rev-vdW-DF2": "none", "r²SCAN+rVV10": "none", "optB88-vdW": "none"}, "caveat": "Within rev-vdW-DF2's window, a long dose of the precursor by itself favours solid C. It might go on decomposing on that solid, which the model can't show, so a real window may end far lower.", "solids_within_a_cycle": "At 350 °C rev-vdW-DF2 favours solid C after Ru(EtCp)2, by 0.61 eV an atom; and RuO2 after O3, by 0.77 eV an atom. The model keeps such atoms on top, for another dose to remove, so a real film may be less pure, or that solid.", "self-limited growth, without the window's other conditions": {"rev-vdW-DF2": "250 to 400 °C", "r²SCAN+rVV10": "275 to 400 °C", "optB88-vdW": "275 to 400 °C", "RPBE": "none"}}}